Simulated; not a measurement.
{"formula": "La4Bi2AsSe", "space_group": "P2/m", "property": "relaxed structure and formation energy", "method": {"name": "r²SCAN+rVV10", "program": "dft"}, "notes": ["A learned potential took the relaxation's first steps, and DFT finished it. No distortion of lower symmetry was looked for, except any that an order of spins or orbitals brings, so the crystal may be unstable against one.", "The values with spin–orbit coupling rest on a further run, with no atom moved. All the others leave it out.", "The hull is built from a list of measured and predicted phases of these elements, in the same method. Most of those were relaxed by a learned potential and then loosely by DFT, which in a few left the potential's cell as it was.", "Without spin–orbit coupling, which lowers free atoms of Tl, Pb, Bi and Po, the cohesive energy is too high.", "The states at the Fermi level are averaged over about 0.1 eV.", "A label such as La1 counts that element's sites, in the structure's order.", "The formation energy is relative to double hcp La, rhombohedral Bi, grey As and trigonal Se.", "Our list of phases has no other structure of this formula, so none was compared."], "structure": {"cell": {"a": 7.8, "b": 4.506, "c": 7.816, "beta": 109.41}, "sites": [["La", "2m", 0.2405, 0, 0.7326], ["La", "2n", 0.2506, 0.5, 0.2649], ["Bi", "1a", 0, 0, 0], ["Bi", "1e", 0.5, 0.5, 0], ["As", "1f", 0, 0.5, 0.5], ["Se", "1g", 0.5, 0, 0.5]], "relaxed_in": "r²SCAN+rVV10", "before_relaxation": {"source": "a calculated one from the Alexandria database", "space_group": "P2/m", "cell": {"a": 7.824, "b": 4.52, "c": 7.853, "beta": 109.36}, "sites": [["La", "2m", 0.2401, 0, 0.7315], ["La", "2n", 0.2513, 0.5, 0.2663], ["Bi", "1a", 0, 0, 0], ["Bi", "1e", 0.5, 0.5, 0], ["As", "1f", 0, 0.5, 0.5], ["Se", "1g", 0.5, 0, 0.5]]}}, "values": {"formation_energy_eV_per_atom": -1.675, "energy_above_hull_meV_per_atom": 32, "cohesive_energy_eV_per_atom": 5.15, "band_gap_eV": 0.0, "states_at_fermi_level_per_eV_per_atom": 0.31, "unenhanced_sommerfeld_coefficient_mJ_per_K2_per_mol_of_atoms": 0.73, "density_g_per_cm3": 7.23, "volume_Å3_per_atom": 32.38, "magnetic_order": "none", "formation_energy_with_spin_orbit_eV_per_atom": -1.67, "band_gap_with_spin_orbit_eV": 0.0, "states_at_fermi_level_with_spin_orbit_per_eV_per_atom": 0.32, "dimensions_of_bonding": 3, "is_polar": false, "nearest_neighbours_Å": {"La–As": 3.1, "La–Se": 3.14, "La–Bi": 3.24}, "neighbours": {"La1": "2 As at 3.10 Å, 1 Se at 3.14 Å and 3 Bi (1 at 3.24 and 2 at 3.28 Å)", "La2": "1 As at 3.10 Å, 2 Se at 3.14 Å and 3 Bi (2 at 3.24 and 1 at 3.28 Å)", "Bi1": "6 La at 3.24 Å [octahedron, angles 87 to 93°]", "Bi2": "6 La at 3.28 Å [octahedron, angles 87 to 93°]", "As": "6 La at 3.10 Å [AsLa₆ octahedron, angles 87 to 93°]", "Se": "6 La at 3.14 Å [SeLa₆ octahedron, angles 87 to 93°]"}, "lowest_mixture_of_other_formulas": [{"formula": "LaBi", "space_group": "Fm-3m", "share_of_atoms": 0.5, "formation_energy_eV_per_atom": -1.305, "structure_is_from": "the Materials Project"}, {"formula": "La2AsSe", "space_group": "R-3m", "share_of_atoms": 0.5, "formation_energy_eV_per_atom": -2.109, "structure_is_by_analogy": true}], "energy_above_that_mixture_meV_per_atom": 32}, "notes_on_the_results": {"notes": ["Through its 2 As and 1 Se, La1 shares edges with 3 La, and corners with 9 La (La–As/Se–La 92 to 180°). Through its 1 As and 2 Se, La2 shares edges with 3 La, and corners with 9 La (La–As/Se–La 92 to 180°). That count leaves out Bi.", "No lower state came from starting with parallel spins."], "on_the_method": {"known_error": "On compounds with a large volume per atom in our tests, it missed measured formation enthalpies by 0.06 eV per atom and volumes by 1.7% on average. Its competing phases and elements may have used any of our builds. Put on one zero, their energies agreed within 0.13 meV per atom in nine of ten, but about one magnetic run in fifty ended in another state."}}, "run_times": {"relaxation_and_ground_state": ["The learned potential PET-MAD, first guess at the structure, which DFT may not use (8 atoms): 10 s on 4 vCPUs (AMD EPYC).", "r²SCAN+rVV10 single point, 2 runs (8 atoms): 13 s (120 k-points, light settings) and 19 s (32 k-points, spin-polarised) on 4 vCPUs (AMD EPYC).", "r²SCAN+rVV10 single point, 3 runs (8 atoms): from 9 s (120 k-points, spin-polarised, light settings) to 13 s (336 k-points) on 16 vCPUs (AMD EPYC), summing to 31 s.", "r²SCAN+rVV10 relaxation (8 atoms, 128 k-points, 5 steps): 16 s on 16 vCPUs (AMD EPYC).", "r²SCAN+rVV10 single point with band energies (8 atoms, 168 k-points, bands at 265 k-points): 19 s on 16 vCPUs (AMD EPYC).", "r²SCAN+rVV10 single point with density of states (8 atoms, 80 k-points, 640-point k-mesh for the density of states): 13 s on 16 vCPUs (AMD EPYC).", "r²SCAN+rVV10+SOC single point with density of states (8 atoms, 80 k-points, 640-point k-mesh for the density of states): 45 s on 16 vCPUs (AMD EPYC).", "Together these used 36 vCPU-minutes."]}}